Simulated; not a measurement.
{"formula": "Tl4Mn3InF12", "space_group": "Im-3m", "property": "Bader charges", "method": {"name": "r²SCAN+U (U = 1.7 eV on Mn), with Bader's analysis of the density", "program": "our DFT code", "known_error": "In our tests on over 100 crystals, our DFT code's and VASP's mean charges of an element differed by 0.01 e in the median, and by about 0.3 e at most, in perchlorates, where our DFT code's match a calculation with all the electrons."}, "notes": ["A Bader charge is not an oxidation state: in a salt it's usually smaller, and in an alloy it also counts how the atoms share the space.", "Our own script averages the atoms' charges, and gives any maximum of the density on a bond between two like atoms of a non-metal or metalloid to those atoms.", "The values leave out spin–orbit coupling.", "The remaining notes are on the crystal's structure and ground state.", "In our tests on five chlorides and bromides, the gap in r²SCAN with a U was up to 1.5 eV too narrow. We have tested no fluoride, whose gap may be several eV too narrow.", "r²SCAN+U can choose the wrong magnetic order, or give one to a crystal that really has none."], "caution": "The crystal's structure or ground state is in some doubt; see the notes after the results.", "structure": {"cell": {"a": 8.607}, "sites": [["Tl", "8c", 0.25, 0.25, 0.25], ["Mn", "6b", 0, 0.5, 0.5], ["In", "2a", 0, 0, 0], ["F", "12d", 0.25, 0, 0.5], ["F", "12e", 0.2598, 0, 0]], "relaxed_in": "r²SCAN+U (U = 1.7 eV on Mn)", "starting_structure": "a calculated one from the Alexandria database"}, "values": {"mean_charges_e": {"Tl": 0.85, "Mn": 1.65, "In": 1.7, "F": -0.84}, "mean_basin_volumes_Å3": {"Tl": 26.9, "Mn": 9.7, "In": 14.4, "F": 14.0}}, "ground_state": {"method": "r²SCAN+U", "program": "our DFT code", "energy_above_hull_meV_per_atom": 61, "magnetic_order": "antiferromagnetic"}, "notes_on_the_results": {"notes": ["The remaining notes are on the crystal's structure and ground state.", "The ground state's band edges weren't searched for again with spin–orbit coupling, so its gap with that may be too wide."]}, "run_times": {"this_property": ["Our DFT code, r²SCAN+U single point with Bader charges (40 atoms, 54 k-points, spin-polarised): 27 s on 16 vCPUs (Intel Xeon)."]}}